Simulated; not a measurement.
{"formula": "Nd3NiAlS7", "space_group": "P6_3", "property": "lattice thermal conductivity", "of": {"temperature_K": 300}, "method": {"name": "the phonons' Boltzmann equation with three-phonon, four-phonon and isotope scattering but none by spins, and wave-like tunnelling between branches, on forces from r²SCAN", "program": "Our DFT code, phono3py 4.13 and FourPhonon 1.3, with our own scripts for the force constants", "known_error": "In our test of r²SCAN near 300 K on 44 crystals that are bonded in three dimensions, it lay typically 13% above single crystals' measured values and 50% above polycrystals', and one in ten was off by a factor of 2. None of those was a metal or a magnet, or held hydrogen."}, "notes": ["The crystal is taken as perfectly ordered, and any mixing of its elements on one kind of site, as in a solid solution, would usually lower the conductivity, and greatly if their masses differ widely.", "The conductivity is a mean over directions, for the perfect lattice as it is at 0 K, whether or not that survives to this temperature.", "The force constants were fitted to the forces in 58 randomly displaced supercells, with Born charges found by perturbation theory in our DFT code with PBEsol+U, on the crystal as relaxed in that, with a U of 6.2 eV on Ni.", "The forces are those of the antiferromagnetic state that was calculated, at 0 K. Heat that the spins carry is left out, and so is their scattering of phonons. That scattering would lower the lattice's part, above all where the spins are disordered. In our test at 300 K, MnF₂, MnO and MnTe, and NiO and Fe₂O₃ with a U, came out at 0.7 to 1.4 times their measured conductivities, but Cr₂O₃ at 3.4 times.", "The strongest bonds set the cubic forces' share, which says little of a loosely held atom.", "The carriers' medians are weighted by the heat that each mode carries, and that of the free path needn't be the product of the other two. These medians follow whichever modes still carry the heat, so more scattering can raise them.", "Branches are counted from the lowest at each wavevector.", "The phonons' mesh has 225 wavevectors, and a listed mode's share of the heat is that of all its equivalent wavevectors together. The modes nearest Γ also stand for the longer waves that the mesh misses, so their shares, and those of the lowest frequencies, depend on the mesh.", "Tunnelling between branches is in the conductivity, and is left out of the shares of the heat and of the medians.", "The 4f levels of Nd, which scatter phonons and hold heat in a real crystal, are left out.", "An element's sites are numbered in the order in which the structure lists them.", "The heat capacity and the diffusivity too are the vibrations' alone.", "Wavevectors q are in the reciprocal axes of the conventional cell.", "Our tests of these vibrations against measurement had no crystal with a partly filled 4f shell in the core.", "The remaining notes are on the crystal's structure and ground state.", "Nd is calculated as trivalent, with its 4f electrons held in the core, so their moment and levels are left out. Its PAW file is pslibrary's, regenerated with an added f projector that was set by agreement with VASP.", "r²SCAN can choose the wrong magnetic order, or give one to a crystal that really has none."], "caution": "The crystal's structure or ground state is in some doubt; see the notes after the results.", "structure": {"cell": {"a": 9.877, "c": 6.203}, "sites": [["Nd", "6c", 0.1538, 0.3759, 0], ["Ni", "2a", 0, 0, 0.3219], ["Al", "2b", "1/3", "2/3", 0.4237], ["S", "2b", "1/3", "2/3", 0.7821], ["S", "6c", 0.0952, 0.2264, 0.5834], ["S", "6c", 0.0943, 0.5709, 0.2787]], "relaxed_in": "r²SCAN", "starting_structure": "a calculated one from the Materials Project"}, "values": {"conductivity_W_per_m_K": 1.8, "conductivity_by_axis_W_per_m_K": {"a": 1.4, "b": 1.4, "c": 2.4}, "isotopically_pure_conductivity_W_per_m_K": 1.8, "conductivity_in_100_nm_grains_W_per_m_K": 1.3, "conductivity_by_axis_within_one_100_nm_grain_W_per_m_K": {"a": 1.0, "b": 1.0, "c": 1.7}, "frequency_below_which_heat_is_carried_in_100_nm_grains_cm-1": {"50%": 45, "90%": 111}, "percent_of_heat_by_the_lowest_three_branches_in_100_nm_grains": 67, "lattice_thermal_diffusivity_mm2_per_s": 1.0, "isochoric_heat_capacity_MJ_per_m3_K": 1.72, "heat_carriers": {"median_free_path_nm": 37, "median_speed_km_per_s": 2.3, "median_lifetime_ps": 14, "percent_of_heat_capacity_that_carries_half_the_heat": 0.49}, "frequency_below_which_heat_is_carried_cm-1": {"50%": 37, "90%": 85}, "percent_of_heat_by_frequency_cm-1": {"0 to 40": 57, "40 to 60": 21, "60 to 80": 10, "80 to 100": 3, "100 to 120": 2, "120 to 140": 2, "over 140": 4}, "percent_of_heat_by_branch": {"1": 29, "2": 27, "3": 20, "4": 4, "5": 2, "6": 2, "7 to 72": 16}, "modes_that_carry_the_most_heat": [{"branch": 3, "at": "q = (0, 0, 1/9)", "equivalent_wavevectors": 2, "frequency_cm-1": 27, "speed_km_per_s": 4.4, "lifetime_ps": 51, "percent_of_heat": 6.9}, {"branch": 2, "at": "q = (1/5, 0, 1/9)", "equivalent_wavevectors": 12, "frequency_cm-1": 27, "speed_km_per_s": 2.5, "lifetime_ps": 24, "percent_of_heat": 6.6}, {"branch": 1, "at": "q = (1/5, 0, 0)", "equivalent_wavevectors": 6, "frequency_cm-1": 21, "speed_km_per_s": 2.6, "lifetime_ps": 37, "percent_of_heat": 6.6}, {"branch": 2, "at": "q = (1/5, 0, 0)", "equivalent_wavevectors": 6, "frequency_cm-1": 22, "speed_km_per_s": 2.7, "lifetime_ps": 31, "percent_of_heat": 6.0}, {"branch": 3, "at": "q = (1/5, 0, 1/9)", "equivalent_wavevectors": 12, "frequency_cm-1": 45, "speed_km_per_s": 3.4, "lifetime_ps": 12, "percent_of_heat": 5.7}, {"branch": 3, "at": "q = (1/5, 0, 0)", "equivalent_wavevectors": 6, "frequency_cm-1": 35, "speed_km_per_s": 3.5, "lifetime_ps": 17, "percent_of_heat": 5.3}, {"branch": 1, "at": "q = (1/5, 0, 1/9)", "equivalent_wavevectors": 12, "frequency_cm-1": 22, "speed_km_per_s": 2.2, "lifetime_ps": 27, "percent_of_heat": 5.3}, {"branch": 1, "at": "q = (1/5, 0, 2/9)", "equivalent_wavevectors": 12, "frequency_cm-1": 34, "speed_km_per_s": 2.5, "lifetime_ps": 16, "percent_of_heat": 3.4}], "heat_capacity_weighted_anharmonic_linewidth_percent_of_frequency": 2.1, "cubic_forces_at_classical_thermal_displacements_percent_of_harmonic": 18, "four_phonon_percent_of_heat_carrying_phonons_scattering": 5, "tunnelling_percent_of_conductivity": 11}, "ground_state": {"method": "r²SCAN", "program": "our DFT code", "energy_above_hull_meV_per_atom": 0, "magnetic_order_without_4f_moments": "antiferromagnetic"}, "notes_on_the_results": {"notes": ["The conductivity would be 4% higher without four-phonon scattering, and unchanged in the relaxation-time approximation.", "Our own correction for the longest sound waves, which phono3py's mesh samples poorly, gives 16% of the conductivity.", "The grains' walls are taken to scatter every phonon. The conductivity in grains includes 0.20 W/(m K) of tunnelling, which was calculated again with the walls' scattering added to the modes' widths. The values by axis within one grain include tunnelling.", "Tunnelling isn't calculated again for the mean values without four-phonon scattering and with one isotope of each element, but is held at 0.20 W/(m K).", "By the fitted force constants, the lowest optical mode at Γ is 47 cm⁻¹, moving the atoms mostly perpendicular to c, with 86% of its kinetic energy on Nd and 13% on S; and the lowest mode of the waves that double the cell, at M, is 40 cm⁻¹, moving the atoms mostly perpendicular to c, with 77% of its kinetic energy on Nd and 20% on S (12% on S3). A mode can be low because its atoms are heavy, so these shares needn't show which atom is held most loosely.", "A separate calculation of its harmonic spectrum, by frozen waves, found no imaginary mode at its own wavevectors.", "The remaining notes are on the crystal's structure and ground state.", "Without a U, the gap in r²SCAN of a compound with moments on an open d shell can be several times too narrow."]}, "run_times": {"this_property": ["Drawing of randomly displaced supercells: 2 s on 4 vCPUs (AMD EPYC).", "Our DFT code, r²SCAN single point, 62 runs (spin-polarised): from 15 s (72 atoms, 4 k-points) to 2.8 min (120 atoms, 12 k-points) on 16 vCPUs (AMD EPYC), summing to 47 min.", "Our DFT code, PBEsol+U single point (24 atoms, 36 k-points, spin-polarised): 98 s on 4 vCPUs (AMD EPYC).", "Our DFT code, PBEsol+U single point (24 atoms, 96 k-points, spin-polarised): 58 s on 16 vCPUs (AMD EPYC).", "Our DFT code, PBEsol+U relaxation (24 atoms, 36 k-points, spin-polarised, 7 steps): 2.4 min on 16 vCPUs (AMD EPYC).", "Our DFT code, PBEsol+U single point with band energies, 2 runs (24 atoms, 96 k-points, spin-polarised): 68 s (bands at 41 k-points) and 1.7 min (bands at 59 k-points) on 16 vCPUs (AMD EPYC).", "Our DFT code, PBEsol+U DFPT permittivity and Born charges with their ground state (24 atoms, 45 k-points, 96-point k-mesh for the field's response in a reduced basis, spin-polarised): 8.8 min on 16 vCPUs (AMD EPYC).", "phono3py and FourPhonon, phonon Boltzmann transport with three-phonon scattering and randomly sampled four-phonon processes, after a fit of force constants to given forces (24 atoms, 225 three-phonon q-points): 3.8 min on 16 vCPUs (AMD EPYC).", "Together these used 18 vCPU-hours."]}}